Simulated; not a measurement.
{"formula": "KSbS2", "space_group": "P2/c", "property": "relaxed structure and formation energy", "method": {"name": "r²SCAN+rVV10", "program": "dft"}, "notes": ["A learned potential took the relaxation's first steps, and DFT finished it. No distortion of lower symmetry was looked for, except any that an order of spins or orbitals brings, so the crystal may be unstable against one.", "The values with spin–orbit coupling rest on a further run, with no atom moved. All the others leave it out.", "The hull is built from a list of measured and predicted phases of these elements, in the same method. Most of those were relaxed by a learned potential and then loosely by DFT, which in a few left the potential's cell as it was.", "A label such as S1 counts that element's sites, in the structure's order.", "The formation energy is relative to bcc K, rhombohedral Sb and orthorhombic S₈.", "The gap in r²SCAN+rVV10 is typically 20 to 30% too narrow, by our tests."], "caution": "Some of these results are doubtful; see the notes after them.", "values": {"formation_energy_eV_per_atom": -0.866, "energy_above_hull_meV_per_atom": 0, "cohesive_energy_eV_per_atom": 3.33, "band_gap_eV": 1.81, "gap_is_direct": false, "least_direct_gap_eV": 1.85, "density_g_per_cm3": 3.29, "volume_Å3_per_atom": 28.42, "magnetic_order": "none", "formation_energy_with_spin_orbit_eV_per_atom": -0.86, "band_gap_with_spin_orbit_eV": 1.79, "least_direct_gap_with_spin_orbit_eV": 1.83, "dimensions_of_bonding": 3, "is_polar": false, "nearest_neighbours_Å": {"Sb–S": 2.43, "K–S": 3.14}, "neighbours": {"K": "6 S at 3.14 to 3.25 Å [KS₆ octahedron, angles 71 to 109°]", "Sb": "4 S at 2.43 to 2.81 Å [SbS₄, all to one side, with angles of 85 to 174°]", "S1": "2 Sb at 2.45 and 2.73 Å (94° apart) and 3 K (1 at 3.14, 1 at 3.19 and 1 at 3.25 Å)", "S2": "2 Sb at 2.43 and 2.81 Å (95° apart) and 3 K (1 at 3.14, 1 at 3.16 and 1 at 3.19 Å)"}, "shortest_distances_of_other_pairs_Å": {"Sb–Sb": 3.8, "K–Sb": 3.9}, "lowest_mixture_of_other_formulas": [{"formula": "K2Sb4S7", "space_group": "C2/c", "share_of_atoms": 0.65, "formation_energy_eV_per_atom": -0.669, "structure_is_from": "the Materials Project"}, {"formula": "K3SbS3", "space_group": "P2_13", "share_of_atoms": 0.35, "formation_energy_eV_per_atom": -1.173, "structure_is_from": "the Materials Project"}], "energy_above_that_mixture_meV_per_atom": -20}, "measured": ["Measured on KSbS2 (C2/c): band gap 1.67 eV (polycrystal, 300 K, database entry flagged as not calculated).", "Measured on KSbS2 (C2/c): density 3.19 g/cm³ (direct density measurement).", "Measured on KSbS2 (monoclinic, C2/c): density 3.26 g/cm³ (X-ray density)."], "structure": {"cell": {"a": 6.254, "b": 6.248, "c": 12.477, "beta": 111.12}, "sites": [["K", "4g", 0.1398, 0.243, 0.1165], ["Sb", "4g", 0.4108, 0.2839, 0.8805], ["S", "4g", 0.2212, 0.2611, 0.6465], ["S", "4g", 0.3574, 0.3308, 0.3821]], "relaxed_in": "r²SCAN+rVV10", "before_relaxation": {"source": "a calculated one from the Alexandria database", "space_group": "P2/c", "cell": {"a": 6.451, "b": 6.397, "c": 12.895, "beta": 112.81}, "sites": [["K", "4g", 0.136, 0.2345, 0.1207], ["Sb", "4g", 0.416, 0.2995, 0.878], ["S", "4g", 0.2224, 0.2754, 0.6443], ["S", "4g", 0.3694, 0.3197, 0.3858]]}}, "notes_on_the_results": {"notes": ["Through its 4 S, Sb shares edges with 2 Sb. That count leaves out K.", "Another structure of this formula, one from the Materials Project in space group C2/c, lies 4 meV per atom below the crystal, which counts as a tie, and has nearly the same volume.", "No moments survive from a start with parallel spins.", "The band gap is indirect, from the zone-boundary point k = (0, 0.5, 0) to the zone-boundary point k = (0.5, 0.5, 0). The least direct gap lies at the zone-boundary point k = (0.5, 0.5, 0). Here k is in the reciprocal axes of the conventional cell."], "on_the_method": {"known_error": "On compounds with a large volume per atom in our tests, it missed measured formation enthalpies by 0.06 eV per atom and volumes by 1.7% on average. Its competing phases and elements may have used any of our builds. Put on one zero, their energies agreed within 0.13 meV per atom in nine of ten, but about one magnetic run in fifty ended in another state."}}, "run_times": {"relaxation_and_ground_state": ["The learned potential PET-MAD, first guess at the structure, which DFT may not use (16 atoms): 14 s on 4 vCPUs (AMD EPYC).", "r²SCAN+rVV10 single point, 2 runs (16 atoms): 5 s (90 k-points) and 14 s (24 k-points, spin-polarised) on 16 vCPUs.", "r²SCAN+rVV10 single point (16 atoms, 18 k-points): 17 s on 4 vCPUs (Intel Xeon).", "r²SCAN+rVV10 relaxation (16 atoms, 24 k-points, 7 steps): 14 s on 16 vCPUs (Intel Xeon).", "r²SCAN+rVV10 single point with band energies, 3 runs (16 atoms, 24 k-points): from 8 s (bands at 20 k-points) to 12 s (bands at 73 k-points) on 16 vCPUs (Intel Xeon), summing to 31 s.", "r²SCAN+rVV10+SOC single point with band energies (16 atoms, 18 k-points, bands at 11 k-points): 6 s on 16 vCPUs (AMD EPYC).", "Together these used 21 vCPU-minutes."]}}